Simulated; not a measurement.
{"material": "amorphous SiO₂/largely crystalline HfO₂ with an oxide layer of 75% B and 25% Ag", "family": "dipole layers between amorphous silica and largely crystalline hafnia", "design": {"dopant": "Ag", "codopant": "B", "share": 75}, "added_cations_1e14_per_cm2": {"Ag": 1.81, "B": 5.44}, "method": "Learned potentials made this structure. NEP89 quenched the two films, and PET-MAD relaxed them, and then, with every mass set to 25 u, melted the middle of the stack at 5000 K, held it at 3200 K for 4.5 ps, cooled it to 1400 K in 9 ps and then to 100 K, and relaxed it. r²SCAN at 500 eV (PAW, Γ point, dipole correction) then relaxed it for up to 12 steps, towards 0.12 eV/Å. Atoms tagged 0 stayed where the potentials put them, and those tagged 2 moved as one body. The undoped stacks' and crystalline oxides' values were calculated beforehand in the DFT code, with the same PAW files. A threshold shift is the vacuum step of a blank, which is the same stack with a layer of HfO₂, less this stack's.", "check_against_measurements": "This method missed its check: for six elements, differences between mean shifts were 0.32 V off, where 0.25 was allowed and predicting no change gives 0.44. That supports a large change's direction, and not its size. The other quantities are unchecked. No measured shift was compared for Ag. No measured shift was compared for B.", "limits": "There is no silicon channel, gate metal or fixed charge, and the layer was put at the interface by hand. The potentials have no explicit long-range electrostatics. PET-MAD's energies favour large dipoles more than r²SCAN's do, so it probably exaggerates differences between layers. The slab's free faces can set its gap. The melt's height is fixed by an assumed volume for each oxide, which the added thickness mostly repeats.", "note": "This is one small glass. Its step scatters from glass to glass by 0.6 to 1.2 V, depending on the layer, so only the mean of many is a prediction. A state's shares are as the DFT code divides it among the atoms, and another division would give other shares.", "zero_of_the_shifts": "The blank only adds HfO₂ to HfO₂, which should shift nothing, yet its vacuum step lies 0.26 ± 0.05 V from that of the stack with no layer, for an unknown cause. So the zero of these shifts is unsure by about that much, and those from the blank were mostly more negative than the measured ones.", "threshold_shift_of_all_cells_V": {"mean": -0.613, "standard_error": 0.095, "cells": 127, "mean_from_the_stack_with_no_layer": -0.352}, "r2SCAN": {"vacuum_step_hafnia_less_silica_eV": 1.826, "slab_gap_eV": 2.079, "highest_filled_state_shares": {"Si": 0.02, "O": 0.47, "Hf": 0.01, "B": 0.0, "Ag": 0.5}, "lowest_empty_state_shares": {"Si": 0.48, "O": 0.49, "Hf": 0.0, "B": 0.03, "Ag": 0.0}, "threshold_shift_V": -2.223, "largest_force_left_eV_per_angstrom": 0.112, "dopants": {"Ag": {"effective_coordination_number": 3.33, "oxygen_bond_angstrom": 2.285, "share_of_its_oxygens_on_Si": 0.57, "share_of_its_oxygens_on_Hf": 0.57}, "B": {"effective_coordination_number": 3.25, "oxygen_bond_angstrom": 1.402, "share_of_its_oxygens_on_Si": 0.53, "share_of_its_oxygens_on_Hf": 0.58}}, "Si_O_Si_bridges": 38, "oxygens_on_one_Si": 19, "O_O_bonds": 0}, "structure_from_the_learned_potentials": {"cell_angstrom": [10.5, 10.5, 30.0], "elements": "Si O O Si Si Si Si O O Si Si O Si O O O O O O Si O O Si O O O O Si O Si O Si O O O O O O Si O O O Si O Si O Si Si O Si O Si Si O O Si O O O O O O O Si O Si O O O O O O O O O O Hf O O O O O O Hf Hf O Hf Hf Hf Hf O Hf O O Hf Hf Hf O O O O O O Hf Hf O O O O O O O Hf O O Hf O O O O O Hf O Hf O O O O O O O Hf O Hf O Hf Hf O O O Hf O Hf Hf B O O O B B O O O O O Ag B B Ag O O B", "tags": "111001111100101010001101100110101000101010111000011100101001101101110101111211211211111112111211211121221121112122111221211122121221121121112211111111111111111111", "positions_angstrom": [[0.699, 1.12, 12.504], [3.287, 2.266, 10.33], [3.487, 8.205, 11.831], [3.596, 3.694, 6.843], [5.059, 10.08, 8.663], [9.565, 4.91, 10.816], [10.154, 1.959, 14.939], [10.165, 10.356, 12.428], [0.219, 3.212, 15.862], [2.004, 7.803, 12.353], [6.963, 6.134, 8.43], [6.933, 4.547, 8.721], [9.967, 9.292, 11.196], [4.485, 0.013, 5.453], [7.777, 5.96, 14.023], [4.47, 0.942, 7.967], [2.265, 0.781, 12.834], [0.477, 1.61, 8.11], [4.698, 9.013, 7.515], [1.615, 8.083, 7.302], [4.076, 4.859, 14.095], [10.046, 5.823, 9.628], [4.222, 6.594, 6.796], [1.901, 3.88, 11.92], [8.414, 3.852, 10.707], [10.227, 4.294, 7.452], [6.672, 10.283, 8.83], [4.719, 9.193, 11.524], [4.422, 2.501, 12.949], [5.058, 1.201, 6.45], [10.364, 5.06, 12.143], [3.952, 9.093, 6.051], [9.93, 10.234, 9.876], [4.401, 7.62, 5.515], [2.312, 8.982, 6.093], [0.42, 6.954, 7.23], [1.902, 8.13, 13.912], [8.428, 6.353, 7.728], [4.425, 3.371, 9.951], [5.656, 6.439, 7.538], [0.79, 8.337, 11.368], [4.059, 3.789, 8.391], [3.805, 1.039, 13.291], [0.757, 1.747, 10.978], [7.291, 3.28, 9.609], [4.502, 2.638, 5.999], [7.608, 0.792, 7.931], [0.862, 3.185, 7.927], [8.03, 2.126, 8.802], [3.9, 10.261, 16.12], [8.594, 1.639, 14.892], [1.838, 2.876, 10.655], [9.959, 5.845, 7.969], [2.048, 3.235, 6.827], [0.131, 2.315, 13.406], [10.395, 0.1, 8.364], [7.061, 7.032, 9.806], [1.39, 3.783, 9.354], [3.802, 5.15, 6.195], [4.373, 9.772, 10.05], [4.743, 10.412, 12.582], [8.996, 0.065, 7.502], [6.898, 4.06, 15.115], [4.734, 4.12, 12.81], [0.916, 9.347, 8.103], [8.555, 6.732, 15.24], [5.9, 2.678, 10.122], [4.281, 0.599, 17.488], [6.688, 1.162, 6.615], [1.984, 6.185, 12.201], [2.917, 7.122, 7.711], [3.969, 0.884, 14.904], [3.952, 0.231, 20.545], [1.27, 3.615, 19.877], [9.092, 7.612, 20.826], [6.744, 0.259, 24.547], [6.148, 8.057, 17.018], [9.525, 2.185, 19.674], [8.674, 6.036, 22.907], [6.92, 2.266, 17.468], [2.272, 3.822, 16.866], [9.938, 3.995, 22.166], [5.557, 6.159, 16.655], [6.963, 4.356, 17.143], [9.314, 7.789, 18.79], [3.725, 5.702, 19.703], [2.68, 7.528, 19.139], [5.72, 6.415, 19.737], [0.223, 2.425, 21.3], [5.272, 5.836, 23.417], [0.811, 7.329, 19.834], [5.552, 2.256, 21.591], [0.377, 5.064, 17.32], [3.584, 9.427, 23.375], [5.585, 9.854, 19.812], [10.385, 6.018, 21.465], [7.61, 7.614, 22.201], [4.222, 2.885, 20.07], [9.719, 1.151, 17.38], [4.399, 4.461, 11.182], [6.656, 4.837, 24.391], [8.916, 3.852, 17.773], [0.376, 7.537, 22.671], [5.504, 9.878, 23.357], [0.742, 10.282, 17.024], [6.359, 8.346, 20.77], [7.418, 2.702, 22.458], [6.258, 6.018, 21.628], [4.875, 3.701, 16.931], [3.384, 7.921, 20.975], [1.996, 2.499, 22.292], [2.449, 9.532, 16.182], [2.748, 0.571, 22.12], [6.07, 7.906, 23.527], [7.33, 7.318, 18.562], [8.178, 0.975, 18.629], [9.449, 5.792, 19.018], [6.389, 0.291, 21.74], [4.63, 4.123, 22.394], [9.389, 9.794, 19.552], [3.517, 6.567, 23.919], [2.979, 4.229, 21.037], [10.025, 7.083, 14.785], [0.289, 2.95, 18.136], [8.552, 9.293, 22.818], [9.896, 0.827, 22.262], [1.604, 5.361, 15.231], [8.909, 2.423, 24.496], [5.025, 9.169, 15.827], [1.845, 5.662, 21.885], [4.464, 1.313, 22.944], [5.002, 2.266, 18.281], [6.343, 4.693, 19.021], [8.186, 0.952, 23.378], [6.902, 9.912, 18.173], [10.186, 9.381, 21.55], [8.31, 4.078, 23.592], [6.331, 1.465, 19.709], [1.32, 0.664, 20.494], [2.762, 6.809, 17.065], [2.467, 7.695, 22.675], [1.463, 9.626, 22.423], [3.693, 5.13, 16.1], [1.308, 7.369, 15.635], [7.286, 8.013, 10.781], [6.335, 4.478, 12.852], [1.98, 9.553, 18.823], [1.636, 1.265, 18.234], [7.0, 4.818, 14.019], [1.134, 4.402, 16.199], [8.582, 8.395, 11.141], [8.565, 5.853, 16.654], [0.534, 0.606, 15.242], [4.769, 8.185, 18.682], [7.709, 8.072, 15.656], [6.332, 1.758, 15.004], [1.781, 0.325, 19.268], [1.299, 5.068, 12.146], [8.193, 10.086, 15.101], [6.208, 8.527, 11.461], [0.045, 8.362, 17.124], [9.494, 5.164, 17.731]]}, "structure_after_r2SCAN": {"cell_angstrom": [10.5, 10.5, 30.0], "elements": "Si O O Si Si Si Si O O Si Si O Si O O O O O O Si O O Si O O O O Si O Si O Si O O O O O O Si O O O Si O Si O Si Si O Si O Si Si O O Si O O O O O O O Si O Si O O O O O O O O O O Hf O O O O O O Hf Hf O Hf Hf Hf Hf O Hf O O Hf Hf Hf O O O O O O Hf Hf O O O O O O O Hf O O Hf O O O O O Hf O Hf O O O O O O O Hf O Hf O Hf Hf O O O Hf O Hf Hf B O O O B B O O O O O Ag B B Ag O O B", "tags": "111001111100101010001101100110101000101010111000011100101001101101110101111211211211111112111211211121221121112122111221211122121221121121112211111111111111111111", "positions_angstrom": [[0.561, 1.071, 12.419], [3.232, 2.188, 10.258], [3.42, 8.158, 11.751], [3.596, 3.694, 6.843], [5.059, 10.08, 8.663], [9.517, 4.902, 10.833], [9.75, 1.86, 14.708], [10.077, 10.278, 12.35], [-0.253, 3.062, 15.726], [1.938, 7.696, 12.222], [6.963, 6.134, 8.43], [6.933, 4.547, 8.721], [9.907, 9.217, 11.142], [4.485, 0.013, 5.453], [7.495, 5.984, 13.966], [4.47, 0.942, 7.967], [2.124, 0.743, 12.734], [0.477, 1.61, 8.11], [4.698, 9.013, 7.515], [1.615, 8.083, 7.302], [3.741, 4.83, 13.91], [10.011, 5.788, 9.626], [4.222, 6.594, 6.796], [1.828, 3.767, 11.926], [8.355, 3.854, 10.727], [10.227, 4.294, 7.452], [6.672, 10.283, 8.83], [4.648, 9.162, 11.518], [4.268, 2.448, 12.873], [5.058, 1.201, 6.45], [10.335, 5.021, 12.145], [3.952, 9.093, 6.051], [9.865, 10.17, 9.828], [4.401, 7.62, 5.515], [2.312, 8.982, 6.093], [0.42, 6.954, 7.23], [1.75, 7.936, 13.775], [8.428, 6.353, 7.728], [4.374, 3.306, 9.928], [5.656, 6.439, 7.538], [0.73, 8.265, 11.244], [4.059, 3.789, 8.391], [3.642, 1.001, 13.248], [0.68, 1.689, 10.879], [7.262, 3.271, 9.614], [4.502, 2.638, 5.999], [7.608, 0.792, 7.931], [0.862, 3.185, 7.927], [8.03, 2.126, 8.802], [3.471, 10.211, 16.029], [8.204, 1.564, 14.471], [1.793, 2.806, 10.631], [9.959, 5.845, 7.969], [2.048, 3.235, 6.827], [-0.092, 2.268, 13.25], [10.395, 0.1, 8.364], [6.992, 7.013, 9.803], [1.39, 3.783, 9.354], [3.802, 5.15, 6.195], [4.362, 9.764, 10.035], [4.612, 10.372, 12.577], [8.996, 0.065, 7.502], [6.73, 4.049, 15.075], [4.536, 4.071, 12.74], [0.916, 9.347, 8.103], [8.253, 6.808, 15.159], [5.865, 2.648, 10.088], [3.842, 0.52, 17.409], [6.688, 1.162, 6.615], [1.968, 6.094, 11.946], [2.917, 7.122, 7.711], [3.67, 0.868, 14.854], [3.292, -0.035, 20.374], [0.622, 3.359, 19.691], [8.379, 7.343, 20.599], [6.056, 0.007, 24.343], [5.616, 7.946, 16.899], [8.873, 1.99, 19.448], [7.986, 5.784, 22.703], [6.486, 2.211, 17.359], [1.921, 3.643, 16.562], [9.25, 3.743, 21.962], [5.081, 6.026, 16.459], [6.483, 4.384, 17.067], [8.721, 7.601, 18.576], [3.034, 5.47, 19.485], [2.031, 7.406, 18.974], [5.011, 6.213, 19.565], [-0.454, 2.164, 21.134], [4.584, 5.584, 23.213], [0.172, 7.478, 19.771], [4.858, 2.034, 21.421], [0.028, 4.805, 17.249], [2.897, 9.175, 23.171], [4.954, 9.701, 19.643], [9.671, 5.766, 21.292], [6.923, 7.362, 21.997], [3.547, 2.631, 19.886], [9.12, 0.92, 17.148], [4.275, 4.412, 11.106], [5.968, 4.585, 24.187], [8.409, 3.856, 17.621], [-0.312, 7.284, 22.467], [4.816, 9.626, 23.153], [0.239, 10.144, 16.814], [5.688, 8.106, 20.541], [6.73, 2.45, 22.253], [5.564, 5.765, 21.411], [4.499, 3.55, 16.572], [2.79, 7.629, 20.794], [1.308, 2.247, 22.088], [1.999, 9.518, 15.985], [2.06, 0.318, 21.916], [5.382, 7.654, 23.323], [6.709, 6.872, 18.389], [7.585, 0.764, 18.431], [9.146, 5.66, 18.928], [5.702, 0.039, 21.536], [3.942, 3.87, 22.19], [8.744, 9.562, 19.346], [2.83, 6.315, 23.715], [2.305, 4.005, 20.821], [9.644, 7.271, 14.546], [-0.334, 2.739, 17.982], [7.865, 9.041, 22.614], [9.209, 0.575, 22.058], [1.084, 5.261, 15.066], [8.221, 2.171, 24.292], [4.537, 9.065, 15.693], [1.157, 5.41, 21.68], [3.777, 1.061, 22.739], [4.535, 2.296, 18.137], [5.533, 4.351, 18.853], [7.498, 0.699, 23.174], [6.361, 9.623, 18.012], [9.526, 9.083, 21.336], [7.622, 3.826, 23.388], [5.734, 1.26, 19.519], [0.677, 0.45, 20.268], [2.274, 6.67, 16.908], [1.78, 7.442, 22.471], [0.775, 9.374, 22.219], [3.27, 5.003, 15.896], [0.933, 7.286, 15.464], [7.217, 7.985, 10.784], [6.12, 4.45, 12.818], [1.508, 9.434, 18.579], [1.06, 1.121, 18.037], [6.781, 4.809, 13.983], [0.728, 4.229, 16.051], [8.519, 8.336, 11.104], [8.392, 5.981, 16.6], [0.078, 0.486, 15.03], [4.159, 7.995, 18.485], [7.294, 8.05, 15.636], [6.016, 1.734, 15.044], [1.226, 0.171, 19.066], [1.268, 4.988, 12.096], [7.76, 10.03, 14.908], [6.145, 8.505, 11.46], [-0.356, 8.206, 16.983], [9.158, 5.075, 17.605]]}, "run_times": ["melt and quench of 2 cells with the learned potential PET-MAD, 64 runs (162 atoms): 2,825 to 5,617 s each on 4 vCPUs (AMD EPYC, Intel Xeon).", "r²SCAN relaxation, 127 runs (162 atoms): 125 to 1,172 s each on 16 vCPUs (AMD EPYC, Intel Xeon).", "HSE06 single point, 4 runs (162 atoms): 470 to 717 s each on 16 vCPUs (AMD EPYC, Intel Xeon)."]}